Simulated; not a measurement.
{"formula": "TiZnSn", "space_group": "Amm2", "property": "Bader charges", "method": {"name": "r²SCAN, with Bader's analysis of the density", "program": "our DFT code", "known_error": "In our tests on over 100 crystals, our DFT code's and VASP's mean charges of an element differed by 0.01 e in the median, and by about 0.3 e at most, in perchlorates, where our DFT code's match a calculation with all the electrons."}, "notes": ["Sites are numbered by element in the order of the structure's list, and are given only where an element's atoms differ by 0.05 e or more.", "A Bader charge is not an oxidation state: in a salt it's usually smaller, and in an alloy it also counts how the atoms share the space.", "Our own script averages the atoms' charges, and gives any maximum of the density on a bond between two like atoms of a non-metal or metalloid to those atoms.", "Electrons between the atoms, as in an electride, count as an atom's unless the density has a maximum there.", "The values leave out spin–orbit coupling."], "structure": {"cell": {"a": 4.182, "b": 3.987, "c": 12.724}, "sites": [["Ti", "2a", 0, 0, 0], ["Ti", "2a", 0, 0, 0.31], ["Zn", "2b", 0.5, 0, 0.1499], ["Zn", "2b", 0.5, 0, 0.4907], ["Sn", "2a", 0, 0, 0.6496], ["Sn", "2b", 0.5, 0, 0.8438]], "relaxed_in": "r²SCAN", "starting_structure": "a calculated one from the Alexandria database"}, "values": {"mean_charges_e": {"Ti": 1.08, "Zn": -0.34, "Sn": -0.74}, "charges_of_unlike_sites_e": {"Zn1": -0.3, "Zn2": -0.37, "Sn1": -0.6, "Sn2": -0.88}, "mean_basin_volumes_Å3": {"Ti": 12.5, "Zn": 16.5, "Sn": 24.1}}, "ground_state": {"method": "r²SCAN", "program": "our DFT code", "energy_above_hull_meV_per_atom": 62, "magnetic_order": "none"}, "run_times": {"this_property": ["Our DFT code, r²SCAN single point with Bader charges (6 atoms, 864 k-points): 75 s on 4 vCPUs (Intel Xeon)."]}}